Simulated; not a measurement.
{"formula": "ThCr2B6", "space_group": "Immm", "property": "orbital make-up of the electronic states", "method": {"name": "r²SCAN, with Löwdin's projections of the states", "program": "our DFT code", "known_error": "In our tests on 61 crystals, our DFT code and VASP agreed within 0.05 eV on a centre and 1 point on a share nine times in ten, but another choice of orbitals often changes a share by 10 to 60% of itself, and typically moves a centre by 0.1 eV, or by 0.3 for an early metal's d and 0.7 for a metal's p."}, "notes": ["Our DFT code projects the states on free atoms' orbitals, made orthogonal by Löwdin's method, and our own script averages over energy, so counts and shares are approximate.", "A shell's centre is the mean energy of the middle 80% of its filled states, over all its element's atoms, and its marks are the means around their 10% and 90% points. Its count includes its share of the bonds, so a formally empty shell has one too.", "Energies are from the Fermi level, and states are counted down to −12 eV, or −17 for Th 6d, Cr 3d and B 2p. A shell may have gaps between its marks, so its centre is a mean and needn't be a level. Weight in a distant band can pull a mark far out, and the centre too.", "Densities of states are of both spins, and are converged to about 5%, except beside narrow peaks and in dips. Those at the Fermi level are averaged over about 0.1 eV, so beside a steep edge they take in its tail.", "The rest of the states lies in shells that aren't named, such as most elements' outer s, or in no orbital, as between the atoms. Most metals' empty p shells aren't projected on, so their neighbours' counts and shares take in part of that weight.", "The d shell of Th is wide enough to take in part of the neighbours' states, so its weight in the filled states and at the Fermi level can be too high.", "The f shell of Th is empty in the free atom, so its count is mixed in from other states, and its weight in the filled states and at the Fermi level depends much on the projection.", "These states are calculated without spin–orbit coupling, which would split Th 5f and Th 6d."], "structure": {"cell": {"a": 3.107, "b": 6.553, "c": 8.341}, "sites": [["Th", "2a", 0, 0, 0], ["Cr", "4j", 0.5, 0, 0.3453], ["B", "4h", 0, 0.1404, 0.5], ["B", "8l", 0, 0.2361, 0.3035]], "relaxed_in": "r²SCAN", "starting_structure": "a measured one from the Crystallography Open Database"}, "values": {"filled_shells": {"Th 6d": {"electrons_per_atom": 2.4, "centre_eV": -4.29, "lower_mark_eV": -10.5, "upper_mark_eV": -1.0}, "Th 5f": {"electrons_per_atom": 0.8, "centre_eV": -1.88, "lower_mark_eV": -6.4, "upper_mark_eV": -0.2}, "Cr 3d": {"electrons_per_atom": 5.1, "centre_eV": -2.72, "lower_mark_eV": -7.0, "upper_mark_eV": -0.4}, "B 2p": {"electrons_per_atom": 2.4, "centre_eV": -4.98, "lower_mark_eV": -9.7, "upper_mark_eV": -2.0}}, "states_at_the_fermi_level_per_eV_per_atom": 0.29, "mean_states_per_eV_per_atom_in_ranges_from_the_fermi_level": {"−1.5 to 0 eV": 0.37, "−0.3 to 0 eV": 0.38, "0 to 0.3 eV": 0.29, "0 to 1.5 eV": 0.46}, "shares_at_the_fermi_level_percent": {"Cr 3d": 64, "B 2p": 18, "Th 5f": 11, "Th 6d": 5, "the rest": 3}, "states_at_the_fermi_level_per_eV_per_atom_of_its_element": {"Th 6d": 0.12, "Th 5f": 0.27, "Cr 3d": 0.82, "B 2p": 0.078}}, "ground_state": {"method": "r²SCAN", "program": "our DFT code", "energy_above_hull_meV_per_atom": 0, "magnetic_order": "none"}, "notes_on_the_results": {"notes": ["Within 1.5 eV of the Fermi level the density of states, per eV and atom and averaged over about 0.1 eV, is highest (0.61) at +0.65 eV. Within 1.5 eV of the Fermi level it is lowest (0.27) at +0.10 eV."]}, "run_times": {"this_property": ["Our DFT code, r²SCAN single point with density of states (9 atoms, 13×13×13 k-mesh, 23×23×23 k-mesh for the density of states): 32 s on 16 vCPUs (AMD EPYC)."]}}